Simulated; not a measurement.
{"formula": "Ca2BiPtO6", "space_group": "P2_1/c", "property": "surface energy and work function", "of": {"face": "(0 1 0)", "termination": "O, with O at 0.13 Å and CaO at 0.89 Å beneath it as cut"}, "method": {"name": "r²SCAN on a slab", "program": "dft", "known_error": "In our r²SCAN tests, work functions were 0.2 eV too low on average and up to 0.7 (37 faces of 16 crystals), and five elements' mean surface energies within 21% of measurement; compounds' are untested."}, "notes": ["The surface stress is rough: in our test on one face of a metal, it went from 0.8 to 1.9 N/m with the mesh and the thickness.", "The cut breaks 13.4 Ca–O (2.38 to 2.58 Å), 4.5 Bi–O (2.22 Å) and 4.5 Pt–O (2.02 Å) bonds per nm², for the two new faces together.", "The slab is bare and stoichiometric. A learned potential (PET-OMat) chose its cut and starting positions, from which r²SCAN relaxed it, with its middle held. A reconstruction may have been missed, and no other thickness was tried.", "The values leave out spin–orbit coupling.", "The remaining notes are on the crystal's structure and ground state.", "Without a U, r²SCAN can turn an insulating oxide or halide with moments into a metal.", "r²SCAN can give a metal moments that are too large, or that the real one lacks, and can choose the wrong order."], "caution": "Some of these results are doubtful; see the notes after them.", "structure": {"cell": {"a": 5.582, "b": 5.834, "c": 9.668, "beta": 124.1}, "sites": [["Ca", "4e", 0.2736, 0.0641, 0.7519], ["Bi", "2a", 0, 0, 0], ["Pt", "2d", 0.5, 0, 0.5], ["O", "4e", 0.1436, 0.0527, 0.2665], ["O", "4e", 0.2713, 0.6882, 0.0634], ["O", "4e", 0.3876, 0.2106, 0.0657]], "relaxed_in": "r²SCAN", "starting_structure": "a calculated one from the Alexandria database", "slab": {"atoms": 40, "thickness_A": 11.7, "surface_cell": {"a": 5.58, "b": 8.01, "gamma": 91.2}}}, "values": {"surface_energy_J_per_m2": 1.08, "work_function_eV": 5.39, "tensile_surface_stress_averaged_over_directions_N_per_m": 0.5, "outer_atoms_move_out_from_slab_middle_A": {"O": -0.25}}, "ground_state": {"method": "r²SCAN", "program": "dft", "energy_above_hull_meV_per_atom": 61, "magnetic_order": "ferromagnetic", "kind_of_order_is_decided_in_this_method": false}, "notes_on_the_results": {"notes": ["The slab loses the crystal's weak moments, of up to 0.14 μB, so its energy is counted from the crystal without them. A run can lose moments even where they would lower its energy, so a slab with moments may be lower.", "The remaining notes are on the crystal's structure and ground state.", "Spin–orbit coupling takes the ground state's density of states at the Fermi level from 0.08 to 0.14 per eV per atom."]}, "run_times": {"this_property": ["The learned potential PET-OMat, first guess at the structure, which DFT may not use (20 atoms): 8 s on 4 vCPUs (AMD EPYC).", "The learned potential PET-OMat, screening and relaxations of candidate slabs, 4 runs (at most 96 atoms): from 1.9 min (1 face) to 8.5 min (14 faces) on 16 vCPUs (AMD EPYC), summing to 16 min.", "r²SCAN relaxation in a fixed cell, 5 runs (spin-polarised, cell with vacuum): from 2.8 min (40 atoms, 35 k-points, 9 steps) to 8.2 min (40 atoms, 49 k-points, 7 steps) on 16 vCPUs, summing to 23 min.", "r²SCAN single point, 8 runs: from 29 s (20 atoms, 840 k-points) to 4.8 min (80 atoms, 35 k-points, spin-polarised, cell with vacuum) on 16 vCPUs, summing to 18 min.", "r²SCAN single point with band energies (80 atoms, 35 k-points, bands at 17 k-points, spin-polarised, cell with vacuum): 8.5 min on 16 vCPUs (Intel Xeon).", "Together these used 17 vCPU-hours.", "These runs were for 4 cuts of its faces together."]}}